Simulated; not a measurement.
{"formula": "AgAlO2", "space_group": "R3m", "property": "Pockels effect", "method": {"name": "r²SCAN perturbation theory for χ⁽²⁾, the Raman tensors, the Born charges and the vibrations at Γ, in a clamped cell at 0 K and at low optical frequency", "program": "The DFT code, with our own scripts for combining those by Veithen, Gonze and Ghosez's formula", "known_error": "In our tests of χ⁽²⁾, from which the electrons' part follows, on 17 crystals with gaps over 1.5 eV in r²SCAN, a main entry was typically 15% from the one measured with infrared light and at worst 3 times it, in NaNO₂, and small entries were far rougher."}, "notes": ["The electrons' response keeps r²SCAN's own gap, which is about 1.6 eV on its k-mesh, though a mesh can miss the band edges. The electrons' part of r doesn't rest on the vibrations, and is given for its own best directions.", "The remaining notes are on the crystal's structure and ground state.", "r²SCAN puts Cu's and Ag's filled d levels too high, so such a compound's gap is typically 0.8 to 1.5 eV too narrow, and can close."], "values": {"largest_r_pm_per_V": null, "largest_n3r_pm_per_V": null, "largest_n3r_over_the_permittivity_along_the_field_pm_per_V": null, "largest_electrons_part_pm_per_V": 3.56, "refractive_indices_for_light_polarised": {"across c": 2.212, "along c": 2.349}}, "structure": {"cell": {"a": 2.858, "c": 18.174}, "sites": [["Ag", "3a", 0, 0, 0], ["Al", "3a", 0, 0, 0.1627], ["O", "3a", 0, 0, 0.4405], ["O", "3a", 0, 0, 0.8809]], "relaxed_in": "r²SCAN", "starting_structure": "a calculated one from the Alexandria database"}, "ground_state": {"method": "r²SCAN", "program": "dft", "energy_above_hull_meV_per_atom": 80, "magnetic_order": "none"}, "notes_on_the_results": {"notes": ["No r is given. A vibration at Γ is imaginary, at 59i cm⁻¹, so in r²SCAN the crystal would distort, unless zero-point motion or heat holds it. The ions' response is given only at a minimum. That vibration's kinetic energy is 35% Ag, 35% O and 29% Al. Moving the atoms along the vibration at 59i cm⁻¹ would lower the space group to Cm, or further, depending on how its components are combined.", "The remaining notes are on the crystal's structure and ground state.", "The crystal lies 80 meV per atom above another structure of this formula, a measured one (COD 1509232) in space group P6_3/mmc."]}, "run_times": {"this_property": ["r²SCAN DFPT Raman tensors and χ⁽²⁾ with their ground state (4 atoms, 8×8×8 k-mesh, 12×12×12 k-mesh for the density and further k-points of its own for the field's response): 30 s on 16 vCPUs (Intel Xeon).", "r²SCAN DFPT Γ-point phonons, permittivity and Born charges with their ground state (4 atoms, 432 k-points, further k-points of its own for the field's response): 59 s on 4 vCPUs (Intel Xeon).", "Together these used 12 vCPU-minutes."]}}